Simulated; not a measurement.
{"formula": "Tl2SeO4", "space_group": "Pnma", "property": "the elastic constants, and the bulk, shear and Young's moduli", "method": {"name": "small strains, starting from the crystal as relaxed in revPBE", "program": "our DFT code", "run_in": "revPBE", "as_run": ["Our DFT code strained the relaxed crystal, in revPBE."], "by_quantity": ["elastic constant C₁₁, elastic constant C₁₂, elastic constant C₁₃, elastic constant C₃₃, elastic constant C₄₄, elastic constant C₆₆: revPBE; from a calculation that gave no moduli"], "in_general": "The cell is strained slightly along each independent direction, its atoms are relaxed, and the elastic constants are read from the stresses, in the ground state's own method and magnetic order. The moduli are Hill's means for a dense polycrystal at 0 K. They say how a perfect crystal gives at first, and nothing of when it yields or breaks. Our DFT code, VASP or ABINIT gives the forces and stresses, and our own scripts fit the constants to them. Outside our DFT code they also relax the atoms, and they correct VASP's stress for its cutoff."}, "notes": ["Our DFT code strained the relaxed crystal, in revPBE."], "caution": "Some of these results are doubtful; see the notes after them.", "structure": {"cell": {"a": 8.119, "b": 6.094, "c": 17.865}, "sites": [["Tl", "4c", 0.1066, 0.25, 0.1431], ["Tl", "4c", 0.3266, 0.25, 0.9325], ["Se", "4c", 0.3095, 0.25, 0.5386], ["O", "4c", 0.3513, 0.25, 0.4468], ["O", "4c", 0.4765, 0.25, 0.5929], ["O", "8d", 0.1969, 0.0234, 0.558]], "relaxed_in": "revPBE", "starting_structure": "a measured one from the Crystallography Open Database"}, "values": {"bulk_modulus_in_GPa": null, "shear_modulus_in_GPa": null, "Young's_modulus_in_GPa": null}, "notes_on_the_results": {"notes": ["Elastic constants in GPa (atoms relaxed under strains of about 1%, x along a and y in the plane of a and b): C₁₁ = 8.9, C₁₂ = 2.2, C₁₃ = 0.3, C₂₂ = 16.8, C₂₃ = 0.2, C₃₃ = 0.2, C₄₄ = 0.0, C₅₅ = 0.2, C₆₆ = −1.9.", "The crystal is mechanically unstable, and has no moduli: the strain ε₆ lowers its energy. That strain's stiffness is so near zero that a small error could reverse this."], "on_the_method": {"caveats": ["The crystal is mechanically unstable, and has no moduli: the strain ε₆ lowers its energy. That strain's stiffness is so near zero that a small error could reverse this."]}}, "run_times": {"this_calculation": ["Our DFT code, revPBE relaxation in a fixed cell for the elastic constants, 7 runs (28 atoms, 24 k-points): from 11 s (1 step) to 2.0 min (8 steps) on 16 vCPUs, summing to 4.4 min."]}}